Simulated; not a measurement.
{"formula": "Rb3La3US8", "space_group": "R-3m", "property": "Bader charges", "method": {"name": "r²SCAN+rVV10, with Bader's analysis of the density", "program": "our DFT code", "known_error": "In our tests on over 100 crystals, our DFT code's and VASP's mean charges of an element differed by 0.01 e in the median, and by about 0.3 e at most, in perchlorates, where our DFT code's match a calculation with all the electrons."}, "notes": ["Sites are numbered by element in the order of the structure's list, and are given only where an element's atoms differ by 0.05 e or more.", "A Bader charge is not an oxidation state: in a salt it's usually smaller, and in an alloy it also counts how the atoms share the space.", "Our own script averages the atoms' charges, and gives any maximum of the density on a bond between two like atoms of a non-metal or metalloid to those atoms.", "The values leave out spin–orbit coupling.", "The remaining notes are on the crystal's structure and ground state.", "A partly filled 5f shell has several states in r²SCAN, and a calculation can end in one that is up to 0.1 eV per atom above the lowest, with another gap and another ranking of the magnetic orders.", "The ground state's moments on uranium are the spins alone, without the orbital moments that spin–orbit coupling brings. The real moments on uranium, and their order, may be quite different, or they may vanish.", "r²SCAN puts the filled 5f levels of uranium too high and the empty ones too low, so the real gap may be much wider than r²SCAN's.", "r²SCAN+rVV10 can choose the wrong magnetic order, or give one to a crystal that really has none."], "caution": "The crystal's structure or ground state is in some doubt; see the notes after the results.", "structure": {"cell": {"a": 8.477, "c": 23.007}, "sites": [["Rb", "9d", 0.5, 0, 0.5], ["La", "9e", 0.5, 0, 0], ["U", "3a", 0, 0, 0], ["S", "6c", 0, 0, 0.2666], ["S", "18h", 0.1578, 0.8422, 0.0633]], "relaxed_in": "r²SCAN+rVV10", "starting_structure": "a calculated one from the Alexandria database"}, "values": {"mean_charges_e": {"Rb": 0.81, "La": 1.93, "U": 2.14, "S": -1.3}, "charges_of_unlike_sites_e": {"S1": -1.35, "S2": -1.28}, "mean_basin_volumes_Å3": {"Rb": 28.8, "La": 21.7, "U": 19.9, "S": 35.4}}, "ground_state": {"method": "r²SCAN+rVV10", "program": "our DFT code", "energy_above_hull_meV_per_atom": 31, "magnetic_order": "ferromagnetic", "kind_of_order_is_decided_in_this_method": false}, "notes_on_the_results": {"notes": ["The basins leave out 5% of the cell, where the density is under 0.001 electrons per bohr³.", "The remaining notes are on the crystal's structure and ground state.", "The magnetic order is undecided, since an order that lay near or below parallel spins in rougher runs has no final run on this structure.", "A distortion to a lower symmetry shifts atoms by up to 0.01 Å, which is averaged out in the structure that is given."]}, "run_times": {"this_property": ["Our DFT code, r²SCAN+rVV10 single point with Bader charges (30 atoms, 48 k-points, spin-polarised): 19 min on 16 vCPUs (Intel Xeon)."]}}